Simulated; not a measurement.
{"title": "HCl turning OH into H₂O, on bare monoclinic WO₃(001) (after 1 HCl)", "sort": "an anion's removal by an acid", "process": "chemical etching, by neutral molecules or atoms in a vacuum, with no ions, light or solvent", "equation": "*W + *OH + HCl(g) → *W–Cl + H₂O(g)", "notation": "A star marks an atom that is bound to the rest of the solid, a dot a dangling bond, and (g) one molecule or atom in the gas. A cation is written with every halogen that touches it, shared ones included, and without its other anions, so that isn't its valence.", "surface": "bare monoclinic WO₃(001). The surface had already been through *W + *O + HCl(g) → *W–Cl + *O–H. Each earlier step gave the lowest such product that a search found, whatever its barrier.", "molecules": ["HCl, hydrogen chloride"], "series": [{"series": "A molecule parts over two of the surface's atoms (the etchant: HCl; the proton's relay: none; the earlier steps: 1 × HCl on one anion; the atoms to which its halves are drawn: a cation and OH)", "what_changes": "the surface and its site", "here": "bare monoclinic WO₃(001); W and OH"}, {"series": "A molecule parts over two of the surface's atoms (the etchant: HX; the proton's relay: none; the surface: bare monoclinic WO₃(001); the earlier steps: 1 × HX on one O; the atoms to which its halves are drawn: W and OH)", "what_changes": "the halogen X", "here": "Cl"}], "method": {"slab": "The slab was cut from the bulk crystal, with 4 layers of octahedra, of which the lowest 2 are held. Half of the outer W keep their upright O. Its back is bare and relaxed. For this record DFT relaxed all but the 64 held atoms of the slab's 130 (W₃₂HO₉₆Cl), in a periodic cell of 10.42 by 10.42 Å at 90° (1.08 nm²) that is 30 Å high.", "dft": "Plane-wave PAW DFT, with a cutoff of 540 eV (around which the plane waves fade out), a 2×2 mesh of k-points shifted from Γ by 0.5 and 0.5 of a step, Gaussian smearing of 0.01 eV and a dipole correction. Each gas is one molecule in a box, at the same cutoff. Structures were converged on r²SCAN+rVV10's own forces, to 0.03 eV/Å unless a doubt says otherwise, by our optimiser, in which a learned potential only chooses the next point. Each energy is then a single point with a search for lower electronic states, magnetic ones included. The values in HSE06-D3(BJ), rev-vdW-DF2 and RPBE are such single points on r²SCAN+rVV10's structures, and not those methods' own minima or saddles. RPBE has no dispersion term, so can put a state that dispersion binds, as it does a large adsorbed molecule, far too high.", "search": "Paths were searched with the potential PET-MAD (PET-MAD-S 1.6, learned from r²SCAN without spin), with D3(BJ) added. From 4 choices of reacting atoms it relaxed 157 poses with the bonds half made, tried to climb from 18 of them to saddles, and drove the bonds from 10 other starts, and found 23 paths, repeats included. The choices were of these sorts: over two bonded atoms; over two atoms that aren't bonded. 5 of the lowest paths were then tried in DFT. The record gives one that runs downhill from the gas if there is one, and otherwise the lowest, preferring those without side reactions. A lower path, or another reaction altogether, may exist. Any barrier between the gas and the path's start wasn't searched for in DFT. Beside those counts, a second search from 40 new starts, with another learned potential, offered DFT two further paths. The lowest product was also sought by a second search, from new starts.", "zero_point_terms": "They are harmonic, from the vibrations of 15 atoms at and around the reacting bonds, with all the others held.", "warnings": "The optimiser's points go through the program's interface for dynamics, which can warn of a trajectory's energy whenever the search jumps to an unrelated structure. A real change of electronic state at a given structure shows against its single point, and is then listed as a doubt."}, "known_errors": ["This sort of step hasn't been checked against measurements. Where 17 saddles from the same search were set against experiments, mostly for small molecules on silicon and metals, r²SCAN+rVV10's energy from the gas was off by 0.38 eV on average (70% of their mean size), and too low in 16.", "In a random 44 steps with a whole barrier, a harder search from another seed moved that by a mean 0.04 eV (3%), and lowered no highest saddle by over 0.05 eV, but in two it found only a barrier 0.3 or 0.5 eV (5 or 48%) higher. Of eight with a partial or stray path, it lowered one by 1.05 eV (75% of those barriers' mean). Of 11 with no barrier, it gave a saddle in one. ", "Energies are electronic ones, extrapolated to no smearing, with no zero-point, thermal or entropy terms and no spin–orbit coupling. They hold for this slab and coverage, and the slab's size wasn't varied for this case.", "A surface that earlier steps prepared may not be in its lowest form. "], "doubts": ["The crystal's relaxed lattice is up to 2.5% from the measured one (Acta Cryst. B 25, 1420), and the slab's W planes lie 3 to 4% further apart than in that relaxed crystal.", "Some of these results are doubtful; see the notes after them."], "reacting_bonds": {"mechanism_searched": "The molecule's Cl goes to W. Its H goes to OH, which leaves as H₂O.", "site_and_mechanism": "over two atoms that aren't bonded", "bonds_to_form": ["W107–Cl131", "O125–H132"], "bonds_to_break": ["Cl131–H132"], "bonds_free_to_break_or_stay": ["O125–W118"]}, "outcome": "No barrier was found along this path. DFT followed it downhill to the reacted state. It starts 0.62 eV below the reactants apart, with the gas's nearest atom 1.6 Å from one of the surface's. That took a rough scan of the bonds' lengths out of a shallow minimum, which rose by no more than 0.01 eV. The gas can also stay whole, as the adsorbed complex, and the barrier from that is unknown. The step's largest rise is from the path's end to the products apart.", "values": [{"quantity": "barrier from the path's start to its end", "definition": "No saddle was found, in r²SCAN+rVV10. The other methods didn't test that.", "eV": {"r²SCAN+rVV10": 0.0}}, {"quantity": "largest rise", "definition": "Each method's own largest rise from one state to a later one, between the reactants and the products, among the states that it calculated. In r²SCAN+rVV10 it's from the path's end to the products apart. In r²SCAN+rVV10 its surface after the step lies 1.25 eV above the lowest product found, so a better way to the gas may need up to that much less.", "eV": {"r²SCAN+rVV10": 2.3, "HSE06-D3(BJ)": 2.11, "rev-vdW-DF2": 2.11, "RPBE": 1.79}, "agreement": "The slab's 3 methods with dispersion span 0.19 eV, or 8% of r²SCAN+rVV10's value.", "zero_point_term_to_add_eV": {"r²SCAN+rVV10": -0.08}}, {"quantity": "adsorption energy", "definition": "The energy of the adsorbed complex less that of the reactants apart. It's negative where the gas binds, before it reacts. Only places near the reacting sites were searched.", "eV": {"HSE06-D3(BJ)": -0.54, "rev-vdW-DF2": -0.59, "RPBE": 0.05}, "zero_point_term_to_add_eV": {"r²SCAN+rVV10": 0.06}}, {"quantity": "reaction energy", "definition": "The energy of the products apart less that of the reactants apart. It's negative where the step releases energy. The surface after was relaxed from this path's end, and may not be in its lowest form.", "eV": {"r²SCAN+rVV10": 1.53, "HSE06-D3(BJ)": 1.51, "rev-vdW-DF2": 1.51, "RPBE": 1.79}, "agreement": "The slab's 3 methods with dispersion agree on the sign, and span 0.02 eV, or 1% of r²SCAN+rVV10's value. RPBE, without dispersion, has the same sign as r²SCAN+rVV10.", "zero_point_term_to_add_eV": {"r²SCAN+rVV10": 0.09}}, {"quantity": "reaction energy to the lowest product found", "definition": "The same equation's energy, to the lowest product of a separate search over sites and conformers, which a learned potential proposed and DFT relaxed. No path to that product was calculated. This case's series take this value. Its route or site: over two atoms that aren't bonded. In it W108 is bonded to O96, O102, O122, O106, O124 and Cl131; W118 is bonded to O124, O104, O119, O101, O100 and Cl129; Cl131 is bonded to W108. The lowest product also has W118–Cl129 formed, and W109–Cl129 parted, which its energy includes.", "eV": {"r²SCAN+rVV10": 0.28, "HSE06-D3(BJ)": 0.2, "rev-vdW-DF2": 0.28, "RPBE": 0.34}, "agreement": "The slab's 3 methods with dispersion agree on the sign, and span 0.08 eV, or 29% of r²SCAN+rVV10's value. RPBE, without dispersion, has the same sign as r²SCAN+rVV10."}, {"quantity": "reaction energy before anything leaves", "definition": "The energy of the path's end less that of the reactants apart.", "eV": {"r²SCAN+rVV10": -0.77, "HSE06-D3(BJ)": -0.6, "rev-vdW-DF2": -0.6, "RPBE": 0.19}, "agreement": "The slab's 3 methods with dispersion agree on the sign, and span 0.17 eV, or 22% of r²SCAN+rVV10's value. RPBE, without dispersion, has the opposite sign to r²SCAN+rVV10.", "zero_point_term_to_add_eV": {"r²SCAN+rVV10": 0.17}}, {"quantity": "desorption energy of what leaves", "definition": "The energy of the products apart less that of the path's end. It includes the surface's relaxation afterwards, and no barrier to it was searched for. In r²SCAN+rVV10 its surface after the step lies 1.25 eV above the lowest product found, so a better way to the gas may need up to that much less.", "eV": {"r²SCAN+rVV10": 2.3, "HSE06-D3(BJ)": 2.11, "rev-vdW-DF2": 2.11, "RPBE": 1.6}, "agreement": "The slab's 3 methods with dispersion agree on the sign, and span 0.19 eV, or 8% of r²SCAN+rVV10's value. RPBE, without dispersion, has the same sign as r²SCAN+rVV10.", "zero_point_term_to_add_eV": {"r²SCAN+rVV10": -0.08}}], "notes": ["HSE06-D3(BJ)'s values are less sure, since the program warned of the surface before the step, the path's end, the adsorbed complex and the surface after the step (dispersion reference change).", "D3's coefficients for W switch near these structures, by a step of about 0.15 eV for each such atom, so HSE06-D3(BJ)'s values, and any that build on them, are less sure."], "states": {"about": "All of these are r²SCAN+rVV10's, unless a key names another method. An atom's number is its place in the cell, and a bonded neighbour is any atom within about 1.3 times the sum of the covalent radii, which at a saddle can be a mere contact. Energies count from the surface before the step, with any arriving gas far away. Stiff vibrations are the harmonic ones above 1300 cm⁻¹, of the atoms around the reacting bonds alone. A slab's gap and edges are those of the whole thin slab at its k-points, surface states and underside included, so they aren't the material's own. Those points omit Γ, so they can overstate even the slab's gap, and serve only to compare states. Where a molecule has no bound empty level, its LUMO is a state of its box. The dipole is the whole cell's, and is positive where its positive end is on top.", "in_order": [{"state": "the surface before the step", "is": "a minimum", "lengths_Å": {"O125–W118": 1.81}, "stiff_vibrations_per_cm": [2678], "bonded_neighbours_Å": {"W107": "O95 1.73, O101 1.83, O121 1.85, O105 1.92, O123 1.94", "W118": "O104 1.79, O125 1.81, O124 1.84, O119 1.96, O101 2.00, O100 2.13", "O125": "H130 1.02, W118 1.81"}, "bader_charges_e": {"W107": 3.12, "W118": 3.19, "O125": -1.05}, "gap_eV": {"r²SCAN+rVV10": 1.61, "HSE06-D3(BJ)": 2.39}, "band_edges_from_the_vacuum_eV": {"r²SCAN+rVV10": {"highest_filled": -8.13, "lowest_empty": -6.52}, "HSE06-D3(BJ)": {"highest_filled": -8.78, "lowest_empty": -6.39}}, "dipole_e_Å": -0.13}, {"state": "the arriving gas", "is": "a molecule of HCl", "lengths_Å": {"Cl131–H132": 1.28}, "stiff_vibrations_per_cm": [2974], "bonded_neighbours_Å": {"Cl131": "H132 1.28", "H132": "Cl131 1.28"}, "bader_charges_e": {"Cl131": -0.29, "H132": 0.29}, "homo_lumo_gap_eV": {"r²SCAN+rVV10": 7.77, "HSE06-D3(BJ)": 8.29}}, {"state": "the adsorbed complex", "is": "a minimum off the path, the lowest that was found with the gas whole, which may lie at another site", "lengths_Å": {"Cl131–H132": 1.34, "Cl131–W108": 2.82, "H132–O128": 1.65}, "stiff_vibrations_per_cm": [2180, 2774], "bonded_neighbours_Å": {"W108": "O96 1.74, O102 1.83, O122 1.84, O106 1.94, O124 1.97, Cl131 2.82", "O128": "W116 1.71", "Cl131": "H132 1.34, W108 2.82", "H132": "Cl131 1.34"}, "bader_charges_e": {"W108": 3.12, "O128": -0.87, "Cl131": -0.38, "H132": 0.42, "sum over the atoms from the gas": 0.05}, "gap_eV": {"r²SCAN+rVV10": 1.65, "HSE06-D3(BJ)": 2.42}, "dipole_e_Å": -0.06, "other_bonds_since_the_reactants": "W108–Cl131 formed"}, {"state": "the path's start", "is": "a minimum", "energy_eV": -0.62, "lengths_Å": {"W107–Cl131": 2.8, "O125–H132": 1.61, "Cl131–H132": 1.34, "O125–W118": 1.87}}, {"state": "the path's end", "is": "a minimum", "energy_eV": -0.77, "lengths_Å": {"W107–Cl131": 2.5, "O125–H132": 1.02, "Cl131–H132": 1.9, "O125–W118": 2.05}, "stiff_vibrations_per_cm": [1578, 2734, 2806], "bonded_neighbours_Å": {"W107": "O95 1.77, O123 1.83, O121 1.86, O105 1.92, O101 2.03, Cl131 2.50", "W118": "O104 1.78, O101 1.80, O100 1.93, O124 1.95, O119 1.99, O125 2.05", "O125": "H130 1.02, H132 1.02, W118 2.05", "Cl131": "W107 2.50", "H132": "O125 1.02"}, "bader_charges_e": {"W107": 3.13, "W118": 3.18, "O125": -1.21, "Cl131": -0.59, "H132": 0.63}, "gap_eV": {"r²SCAN+rVV10": 1.38, "HSE06-D3(BJ)": 2.15}, "dipole_e_Å": -0.36}, {"state": "the surface after the step", "is": "a minimum", "lengths_Å": {"W107–Cl131": 2.38}, "bonded_neighbours_Å": {"W107": "O95 1.80, O123 1.83, O121 1.87, O105 1.92, O101 2.07, Cl131 2.38", "W118": "O104 1.77, O101 1.79, O100 1.81, O124 1.93, O119 1.98", "Cl131": "W107 2.38"}, "bader_charges_e": {"W107": 3.12, "W118": 3.1, "Cl131": -0.54}, "gap_eV": {"r²SCAN+rVV10": 0.89, "HSE06-D3(BJ)": 1.63}, "band_edges_from_the_vacuum_eV": {"r²SCAN+rVV10": {"highest_filled": -8.23, "lowest_empty": -7.34}, "HSE06-D3(BJ)": {"highest_filled": -8.86, "lowest_empty": -7.23}}, "dipole_e_Å": -0.63}, {"state": "the leaving gas", "is": "a molecule of H₂O", "lengths_Å": {"O125–H132": 0.96}, "stiff_vibrations_per_cm": [1641, 3810, 3912], "bonded_neighbours_Å": {"O125": "H132 0.96, H130 0.96", "H132": "O125 0.96"}, "bader_charges_e": {"O125": -1.13, "H132": 0.57}, "homo_lumo_gap_eV": {"r²SCAN+rVV10": 7.22, "HSE06-D3(BJ)": 7.97}}]}, "structures": {"about": "Positions in Å of the reacting groups and the atoms that hold them, with the vacuum along +z. The minima and saddles are r²SCAN+rVV10's. The slab is periodic in its plane, so two bonded atoms may be printed a cell apart.", "the path's start": "O95 9.04 6.10 17.74; O100 12.03 9.16 17.85; O101 10.90 7.28 19.39; O104 13.54 7.64 19.44; O105 10.55 4.65 19.60; W107 9.41 6.21 19.43; W118 12.18 8.73 19.86; O119 10.55 9.80 20.05; O121 8.31 7.62 19.91; O123 8.05 5.00 20.14; O124 13.19 10.23 20.06; O125 12.16 8.16 21.64; H130 12.97 7.60 21.91; Cl131 9.91 6.34 22.19; H132 10.92 7.21 22.06", "the path's end": "O95 9.10 6.11 17.76; O100 12.05 9.22 17.79; O101 10.93 7.30 19.36; O104 13.57 7.66 19.40; O105 10.56 4.64 19.55; W107 9.30 6.10 19.52; W118 12.11 8.64 19.63; O119 10.57 9.83 20.04; O121 8.33 7.64 19.87; O123 7.95 4.97 20.02; O124 13.18 10.21 20.07; O125 12.13 8.14 21.62; H130 12.97 7.63 21.87; Cl131 9.91 6.29 21.93; H132 11.35 7.54 21.87"}, "notes_on_the_results": {"doubts": ["The program warned of the lowest product in HSE06-D3(BJ) (dispersion reference change)."]}, "run_times": ["search for the lowest product with the learned potential PET-MAD and D3(BJ), 2 runs (130 to 132 atoms): 434 to 844 s each on 16 vCPUs (AMD EPYC, Intel Xeon).", "r²SCAN+rVV10 relaxation, with the learned potential PET-MAD choosing the steps, 19 runs (128 to 132 atoms): 125 to 1,228 s each on 16 vCPUs (AMD EPYC, Intel Xeon).", "r²SCAN+rVV10 single point, with a search for lower electronic states, 20 runs (128 to 132 atoms): 206 to 803 s each on 16 vCPUs (AMD EPYC, AMD EPYC 9R45, Intel Xeon, Intel Xeon 6975P-C).", "r²SCAN+rVV10 relaxation of a molecule in the DFT code, with the learned potential PET-MAD choosing the steps, 2 runs (2 to 3 atoms): 11 to 32 s each on 8 vCPUs (AMD EPYC, Intel Xeon).", "r²SCAN+rVV10 single point of a molecule in the DFT code, with a search for lower electronic states, 2 runs (2 to 3 atoms): 15 to 140 s each on 8 vCPUs (AMD EPYC, Intel Xeon).", "relaxations with the learned potential PET-MAD and D3(BJ), 2 runs (129 to 130 atoms): 328 to 364 s each on 8 vCPUs (AMD EPYC).", "search for the step's paths with the learned potential PET-MAD and D3(BJ) (132 atoms): 5,480 s on 16 vCPUs (AMD EPYC).", "starts for a second search with the learned potential PET-MAD and D3(BJ) (132 atoms): 370 s on 8 vCPUs (Intel Xeon).", "searches for saddles and their ends with a learned potential, and not DFT (132 atoms): 59 s on one shared H100.", "single points on a second search's paths with the learned potential PET-MAD and D3(BJ) (132 atoms): 325 s on 4 vCPUs (Intel Xeon).", "r²SCAN+rVV10 search for saddles and their ends in the DFT code, with the learned potential PET-MAD choosing the steps (132 atoms): 11,397 s on 16 vCPUs (Intel Xeon).", "first guesses at the step's saddles with the learned potential PET-MAD and D3(BJ) (132 atoms): 733 s on 16 vCPUs (AMD EPYC).", "relaxations with a learned potential, and not DFT (129 atoms): 13 s on one shared H100.", "checks of the proposed structures with the learned potential PET-MAD and D3(BJ) (132 atoms): 66 s on 8 vCPUs (AMD EPYC).", "rev-vdW-DF2 single point, with a search for lower electronic states, 2 runs (129 to 130 atoms): 218 to 224 s each on 16 vCPUs (Intel Xeon).", "RPBE single point, with a search for lower electronic states, 2 runs (129 to 130 atoms): 101 to 124 s each on 16 vCPUs (AMD EPYC, Intel Xeon).", "HSE06-D3(BJ) single point, with a search for lower electronic states, 2 runs (129 to 130 atoms): 34 to 37 s each on one H100.", "ωB97M-V single point, with a search for lower electronic states (129 atoms): 100 s on one H100.", "rev-vdW-DF2 single point of a molecule in the DFT code, with a search for lower electronic states, 2 runs (2 to 3 atoms): 12 to 27 s each on 8 vCPUs (AMD EPYC, Intel Xeon).", "RPBE single point of a molecule in the DFT code, with a search for lower electronic states, 2 runs (2 to 3 atoms): 6 to 16 s each on 8 vCPUs (AMD EPYC, Intel Xeon).", "HSE06-D3(BJ) single point of a molecule in the DFT code, with a search for lower electronic states, 2 runs (2 to 3 atoms): 14 to 30 s each on 8 vCPUs (AMD EPYC, Intel Xeon).", "rev-vdW-DF2 single points on 3 structures in the DFT code, with a search for lower electronic states (132 atoms): 612 s on 16 vCPUs (AMD EPYC).", "RPBE single points on 3 structures in the DFT code, with a search for lower electronic states (132 atoms): 1,616 s on 16 vCPUs (Intel Xeon).", "HSE06-D3(BJ) single points on 3 structures in the DFT code, with a search for lower electronic states (132 atoms): 110 s on one H100.", "r²SCAN+rVV10 force constants by finite differences in the DFT code, 4 runs (129 to 132 atoms): 2,080 to 4,078 s each on 16 vCPUs (Intel Xeon).", "r²SCAN+rVV10 force constants by finite differences in the DFT code, 2 runs (2 to 3 atoms): 27 to 91 s each on 8 vCPUs (AMD EPYC, Intel Xeon)."]}